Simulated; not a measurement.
{"formula": "Li2CoSnS4", "space_group": "Pc", "property": "a calculation that gave no result", "of": {"calculation": "magnetocrystalline anisotropy", "settings": {"functional": "r2SCAN", "self-consistent": false}}, "method": {"name": "magnetocrystalline anisotropy, for the crystal as relaxed in r²SCAN", "program": "dft"}, "notes": ["The remaining notes are on the crystal's structure and ground state.", "r²SCAN can choose the wrong magnetic order, or give one to a crystal that really has none."], "caution": "The crystal's structure or ground state is in some doubt; see the notes after the results.", "structure": {"cell": {"a": 6.365, "b": 6.707, "c": 10.184, "beta": 128.68}, "sites": [["Li", "2a", 0, 0.1628, 0], ["Li", "2a", 0.2536, 0.3359, 0.753], ["Co", "2a", 0.5018, 0.1725, 0.5041], ["Sn", "2a", 0.7454, 0.3282, 0.2501], ["S", "2a", 0.1354, 0.1752, 0.4995], ["S", "2a", 0.3767, 0.3169, 0.2607], ["S", "2a", 0.6195, 0.1504, 0.0041], ["S", "2a", 0.8565, 0.3306, 0.7406]], "relaxed_in": "r²SCAN", "starting_structure": "a measured one from the Crystallography Open Database"}, "ground_state": {"method": "r²SCAN", "program": "dft", "energy_above_hull_meV_per_atom": 0, "magnetic_order": "antiferromagnetic"}, "notes_on_the_results": {"notes": ["The anisotropy is not settled, since the spins' response to spin–orbit coupling comes out unstable. An unstable response may be the method's fault, or the calculated collinear order may be no minimum.", "The remaining notes are on the crystal's structure and ground state.", "Without a U, the gap in r²SCAN of a compound with moments on an open d shell can be several times too narrow."]}, "run_times": {"this_calculation": ["r²SCAN single point with force-theorem magnetic anisotropy, stopped by an error, 3 runs (32 atoms, 18 k-points, spin-polarised): 3.1 to 4.0 min each on 16 vCPUs (AMD EPYC), summing to 11 min."]}}